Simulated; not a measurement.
{"formula": "CuGa2AsSe2", "space_group": "Cmc2_1", "property": "electronic permittivity and Born charges", "method": {"name": "HSE06 perturbation theory, with the ions held, on the structure from r²SCAN", "program": "dft", "known_error": "In our tests of HSE06 on 19 crystals without moments, the electronic permittivity was typically 2% from the measured one, and at worst 35% too low."}, "notes": ["The structure's stability wasn't tested in HSE06.", "The remaining notes are on the crystal's structure and ground state.", "r²SCAN puts Cu's and Ag's filled d levels too high, so such a compound's gap is typically 0.6 to 1.1 eV too narrow, and can close."], "caution": "Some of these results are doubtful; see the notes after them.", "values": {"electronic_permittivity": null, "refractive_index": null, "principal_refractive_indices": null, "birefringence": null, "reflectance_below_the_gap": null, "electronic_polarisability_Å3_per_formula_unit": null, "electronic_permittivity_tensor": null, "born_charges_e": null}, "structure": {"cell": {"a": 11.905, "b": 6.869, "c": 6.599}, "sites": [["Cu", "4a", 0, 0.1682, 0], ["Ga", "8b", 0.1553, 0.3238, 0.4846], ["As", "4a", 0, 0.1472, 0.3544], ["Se", "8b", 0.1669, 0.3335, 0.8659]], "relaxed_in": "r²SCAN", "starting_structure": "a calculated one from the Alexandria database"}, "ground_state": {"method": "r²SCAN", "program": "dft", "energy_above_hull_meV_per_atom": 99, "magnetic_order": "none"}, "notes_on_the_results": {"notes": ["The numbers that follow are only as calculated, and are too unsure to count as results. The response to a field didn't converge with the k-points of our usual mesh, and no finer one was run.", "Electronic permittivity ε∞, with the ions held: 8.78 along a, 9.34 along b and 9.73 along c, with a mean of 9.29. Well below the gap and above the vibrations, the mean gives a refractive index of 3.047, and the birefringence is 0.157.", "Born charges in e, as means over directions: Cu +0.61, Ga +2.65, As −1.15 (principal values −1.48, −1.32 and −0.65), Se −2.38 (principal values −2.99, −2.82 and −1.32).", "Where the gap without exact exchange is narrow or closed, as it is here, HSE06's electronic permittivity can be far off."]}, "run_times": {"this_property": ["HSE06 single point (12 atoms, 36 k-points): 32 s on 16 vCPUs (Intel Xeon).", "HSE06 DFPT permittivity and Born charges with their ground state (12 atoms, 36 k-points): 15 min on 32 vCPUs (Intel Xeon).", "Together these used 8.4 vCPU-hours."]}}